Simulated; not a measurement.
{"formula": "Ta4ZnGa", "space_group": "P4/mcc", "property": "plasma frequency and Fermi velocity", "method": {"name": "r²SCAN", "program": "The DFT code and BoltzTraP2 26.3.1", "known_error": "In our tests on 28 metals, its plasma frequencies missed the measured ones by 13% in the median and were mostly too high, most of all in the magnets Fe and FeSn, at 1.7 and 2.6 times the measured."}, "notes": ["BoltzTraP2 interpolated the bands from 270 irreducible k-points. The sums over the Fermi surface are at 300 K, without spin–orbit coupling. The plasma frequency is Drude's, unscreened. All electrons are taken to have one mean free path λ, which isn't calculated. Correlations that make electrons heavier are left out."], "values": {"plasma_frequency_eV": 3.7, "rms_fermi_velocity_1e5_m_per_s": 3.86, "resistivity_times_mean_free_path_1e-16_ohm_m2": 14.7, "lowest_plasma_frequency_eV": 3.06, "highest_plasma_frequency_eV": 4.73, "resistivity_times_mean_free_path_along_best_axis_1e-16_ohm_m2": 8.87, "resistivity_times_mean_free_path_along_worst_axis_1e-16_ohm_m2": 22.1}, "structure": {"cell": {"a": 6.276, "c": 5.059}, "sites": [["Ta", "8m", 0.1538, 0.3417, 0], ["Zn", "2a", 0, 0, 0.25], ["Ga", "2c", 0.5, 0.5, 0.25]], "relaxed_in": "r²SCAN", "starting_structure": "a calculated one from the Alexandria database"}, "ground_state": {"method": "r²SCAN", "program": "dft", "energy_above_hull_meV_per_atom": 34, "magnetic_order": "none"}, "notes_on_the_results": {"notes": ["The plasma frequency is 3.06 eV in the ab plane and 4.73 along c, with a root mean square of 3.70. On their own k-mesh, these sums have 0.58 states per eV and atom at the Fermi level.", "The resistivity times λ is 22.1 × 10⁻¹⁶ Ω m² in the ab plane and 8.87 along c, with a harmonic mean of 14.7."]}, "run_times": {"this_property": ["r²SCAN single point with band energies (12 atoms, 250 k-points, bands at 48 k-points): 16 s on 4 vCPUs (AMD EPYC).", "r²SCAN single point with band energies, 4 runs (12 atoms, 250 k-points): from 10 s (bands at 115 k-points) to 17 s (bands at 320 k-points) on 16 vCPUs (AMD EPYC), summing to 56 s.", "BoltzTraP2, band interpolation and Boltzmann transport, 3 runs (12 atoms, 7 bands): from 3 s (48 irreducible k-points) to 4 s (270 irreducible k-points) on 4 vCPUs (AMD EPYC), summing to 10 s.", "Together these used 17 vCPU-minutes."]}}